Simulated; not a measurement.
{"fragment": "SiCl2F2", "formula": "SiCl2F2", "face": "PtSi(011)", "about": "Part of a network of reactions for the thermal atomic layer deposition of PtSi on itself. The slab was cut from the crystal at rev-vdW-DF2's lattice (a = 5.657, b = 3.626, c = 5.967 Å), and is 8.2 Å thick, with its lowest 50% of atoms held and Si outermost. In rev-vdW-DF2 it had the lowest surface energy of 37 endings of 9 low-index faces that aren't polar, each in its smallest cell, at chemical potentials midway between those of the film's equilibria with its two neighbouring solids. In rev-vdW-DF2's tests of this slab with Cl, CO and an adatom, a finer k-mesh than the energies' moved an energy of adsorption by up to 0.02 eV (1.4%), and more held layers by 0.11 eV (9.7%), where the percentages are of those energies' mean size.", "method": "Plane-wave PAW DFT. rev-vdW-DF2 made the structures and vibrations, from starts that learned potentials proposed, and r²SCAN+rVV10, optB88-vdW and RPBE are single points on those structures. optB88-vdW is close kin to rev-vdW-DF2, so their agreement shows little, and RPBE has no dispersion, so it binds large fragments too weakly. A star marks what is adsorbed. Each fragment is alone in its cell on a clean face, where a film that grows is crowded and rough. Energies are electronic, with no zero-point energy unless they say so. The slab is Pt48Si48, with its lowest 48 atoms held, in a cell of 1.58 nm² by 27.5 Å, with a dipole correction. Its k-mesh is 2×2 shifted for structures and 2×2 shifted for energies, which are extrapolated from a Gaussian smearing of 0.2 eV. Each energy had a search for lower electronic states. rev-vdW-DF2's also tested for a magnet, and the other methods have spin only where it found one. Free molecules and solids were relaxed in rev-vdW-DF2 too, in cells and meshes of their own, and each method has one cutoff for them and the slab. Atoms count as bonded within 1.22 times the sum of their covalent radii plus 0.1 Å, and hollows of different stacking aren't told apart. Wavenumbers are with the slab held still, so by the reduced mass the stretch of a bond to one of its atoms is too low, by up to about half where that atom is much the lighter.", "search": "The learned potential PET-MAD relaxed 112 starts, which were made by bringing the free molecule down onto the face, so a form that lies behind a barrier isn't among them. It then tried 96 changes to the lowest. Another learned potential relaxed 144 more starts. DFT relaxed 5 of the proposed structures.", "known_errors": ["Against 9 binding energies of H, O and small molecules on Ru, Rh and Ir, derived from measurements, the mean absolute error was 0.33 eV (29% of the mean size) in rev-vdW-DF2, 0.49 (43%) in r²SCAN+rVV10, 0.33 (29%) in optB88-vdW and 0.29 (25%) in RPBE. In rev-vdW-DF2, all of them were too strong. RPBE's error is mostly that of NH₃ and two alkanes, which it binds too weakly or not at all. In rev-vdW-DF2, 7 differences between them of over 0.2 eV (0.61 on average) were 25% off, and 100% had the right sign. So rev-vdW-DF2 missed our pass mark (0.2 eV and 25%, with differences under 50% off and 85% right in sign). Trends between faces are barely tested. No measured case had a halogen, a precursor or a large ligand, or was on Mo or a compound.", "A random 75 early fragments were searched again, about three times as hard and from another seed. In rev-vdW-DF2 that found a state over 0.1 eV lower (3% of a mean formation energy) in 6 of them, by at most 0.8 eV. The larger ones among them had had about 50 to 65 starts on PET-MAD, where later ones have 112."], "adsorption_energy_eV": {"reaction": "SiCl2F2(g) → SiCl2F2*", "rev-vdW-DF2": -0.33, "r²SCAN+rVV10": -0.38, "optB88-vdW": -0.44, "RPBE": 0.2, "range": "0.64 eV, 190% of their mean size (0.11 eV without RPBE)", "signs": "differ, but only by RPBE's"}, "formation_energy_eV": {"reaction": "2 HF(g) + SiH4(g) + 2 HCl(g) → SiCl2F2* + 4 H2(g)", "rev-vdW-DF2": -4.46, "r²SCAN+rVV10": -4.8, "optB88-vdW": -4.72, "RPBE": -3.49, "range": "1.31 eV, 30% of their mean size (0.34 eV without RPBE)", "signs": "agree"}, "desorption": {"about": "Whole, by detailed balance with an ideal gas, assuming that every collision sticks with no barrier, on 15 sites a nm². It may react sooner. The adsorbate's atoms vibrate harmonically on a rigid slab, with imaginary modes and those under 50 cm⁻¹ raised to that, which understates the entropy of what is loosely bound.", "°C": [200, 300, 400], "rev-vdW-DF2_zero_point_change_on_adsorbing_eV": 0.02, "free_energy_of_adsorption_at_10_Pa_eV": {"rev-vdW-DF2": [0.88, 1.11, 1.34], "r²SCAN+rVV10": [0.82, 1.06, 1.29], "optB88-vdW": [0.77, 1.0, 1.24]}, "log10_rate_constant_per_s": {"rev-vdW-DF2": [13.2, 13.6, 13.8], "r²SCAN+rVV10": [12.6, 13.1, 13.4], "optB88-vdW": [12.0, 12.6, 13.0], "range": [1.2, 1.0, 0.8]}, "unbound_at_this_structure_or_too_weakly_bound_for_a_rate_in": ["RPBE"]}, "in_rev-vdW-DF2": {"bonded": "no bond to the slab", "bonds_to_the_slab_Å": "none, and the nearest contact is 3.51 Å", "own_bonds_Å": {"F1–Si2": 1.58, "Si2–F3": 1.58, "Si2–Cl4": 2.02, "Si2–Cl5": 2.02}, "bader_charge_e": -0.05, "bader_charges_e": {"F1": -0.85, "Si2": 3.11, "F3": -0.83, "Cl4": -0.74, "Cl5": -0.74}, "work_function_eV": {"clean": 5.07, "with_it": 5.11}, "largest_move_of_a_slab_atom_Å": 0.01, "wavenumbers_cm-1": "7 20 24 31 34 35 163 196 258 294 305 489 620 866 941", "poses_and_their_eV_above_it_on_the_structures_mesh": [["no bond to the slab", 0.0], ["no bond to the slab", 0.05]], "structure_Å": "F1 0.00 0.00 3.05; Si2 1.41 -0.58 3.48; F3 1.45 -0.60 5.07; Cl4 2.87 0.63 2.79; Cl5 1.59 -2.47 2.78"}, "run_times": ["a search for a fragment's poses with the learned potential PET-MAD (101 atoms): 505 s on 16 vCPUs (AMD EPYC).", "relaxations with a learned potential, and not DFT (101 atoms): 14 s on one shared H100.", "rev-vdW-DF2 relaxation of a slab, 6 runs (96 to 101 atoms): 43 to 708 s each on 16 vCPUs (AMD EPYC, Intel Xeon).", "rev-vdW-DF2 single point on a slab, with a search for lower electronic states, 3 runs (96 to 101 atoms): 36 to 480 s each on 16 vCPUs (AMD EPYC, Intel Xeon).", "r²SCAN+rVV10 single point on a slab, with a search for lower electronic states, 2 runs (96 to 101 atoms): 139 to 544 s each on 16 vCPUs (AMD EPYC, Intel Xeon).", "optB88-vdW single point on a slab, with a search for lower electronic states, 2 runs (96 to 101 atoms): 39 to 52 s each on 16 vCPUs (AMD EPYC).", "RPBE single point on a slab, with a search for lower electronic states, 2 runs (96 to 101 atoms): 25 to 95 s each on 16 vCPUs (AMD EPYC, Intel Xeon).", "rev-vdW-DF2 force constants of an adsorbate by finite differences in the DFT code (101 atoms): 807 s on 16 vCPUs (Intel Xeon)."]}